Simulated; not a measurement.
{"formula": "Al8SbAs7", "space_group": "F-43m", "property": "a dopant's or impurity's charge states, levels and formation energy", "of": {"defect": "Mo on Al's site", "site": ["Al", "16e", 0.13, 0.13, 0.13]}, "series": ["Guests on Al's site in Al8SbAs7 (F-43m)", "Mo on Al's site in different crystals"], "results": {"r²SCAN": {"method": {"name": "r²SCAN supercell at one k-point, searched from several starting structures in PBEsol, corrected for its size, and set against HSE06's band edges, with the energies of the states that are stable or nearly so from a larger supercell of 128 atoms at four k-points", "program": "VASP 6.6.1 for the supercells and the alignment of the band edges, and our DFT code for the host's permittivities, gap in HSE06 and competing phases, with our own scripts for the search, the relaxations and the size correction", "known_error": "As it's run here, against 33 measured levels of 4d and 5d metals on a site (21 in Si or Ge), this method was 0.18 eV off on average, or 14% of the gap (35% at worst), and mostly too high, where guessing mid-gap is 26% off. Any that it didn't find in the gap (5) count as at its edge. That passed our mark. The tests of the method as it's run here weren't blind: the calculation, and our rules for which values count, were refined after results on those cases had been seen, though nothing was fitted to them. Formation energies were checked only for 8 interstitial 3d metals in Si, and were 0.43 eV (16%) from measured ones on average, and mostly too low.", "formation_energies": "They are VASP's, all shifted by under 0.01 eV, which is our DFT code's difference from it on single points at a charge of +1, each with its own elements. That is because VASP's PAW files here are lighter."}, "values": {"host_band_gap_in_HSE06_eV": 1.65, "stable_charges": [1, 0], "transition_levels": [{"charges": "+1/0", "above_valence_band_eV": 1.13, "below_conduction_band_eV": 0.53}], "formation_energy_with_fermi_level_at_valence_band_top_eV": {"+2": 2.07, "+1": 1.62, "0": 2.75, "-1": 4.48, "-2": 6.48}, "formation_energy_with_fermi_level_in_mid_gap_eV": 2.45, "growth_for_these_energies": {"favours_the_defect": "most", "chemical_potentials_from_elements_at_0_K_eV": {"Mo": -0.16, "Al": -0.54}, "in_equilibrium_with": ["the phases into which the crystal would decompose, in its place", "elemental Sb", "solid Mo₃Al from the Materials Project", "solid AlSb from the Materials Project"]}, "unpaired_electrons": {"+1": 2, "0": 3}, "capture_of_a_carrier": {"check_of_the_relaxation_energy": {"method": "r²SCAN in VASP, on its own structures, corrected for each cell's size", "in_the_first_supercell_at_one_k_point_eV": 0.21, "in_128_atoms_with_four_k_points_eV": 0.25}, "charge_before": 0, "captures": "hole", "zero_phonon_line_eV": 1.13, "relaxation_energy_eV": 0.21, "mean_phonon_energy_meV": 27, "huang_rhys_factor": 7.9, "classical_barrier_to_nonradiative_capture_eV": 0.97, "emission_peak_if_radiative_eV": 0.91, "emission_width_at_300_K_eV": 0.26}}, "bader_charges": {"method": "Bader's partition of r²SCAN's density in our DFT code, on VASP's structures and spins, in units of e. They are usually much smaller than formal charges.", "by_the_cell's_charge": {"+1": {"guest": 0.85, "atom_that_it_replaces": 2.07, "nearest_neighbours": [{"element": "Sb", "count": 1, "mean_charge": -1.43, "in_the_perfect_crystal": -1.97}, {"element": "As", "count": 3, "mean_charge": -1.67, "in_the_perfect_crystal": -2.09}]}, "0": {"guest": 0.78, "atom_that_it_replaces": 2.07, "nearest_neighbours": [{"element": "Sb", "count": 1, "mean_charge": -1.52, "in_the_perfect_crystal": -1.97}, {"element": "As", "count": 3, "mean_charge": -1.79, "in_the_perfect_crystal": -2.09}]}}}, "second_code": {"method": "Our DFT code repeated the stable states in r²SCAN as single points on VASP's structures and spins, with its own PAW files and its own energies of the elements. It then searched each for a lower electronic state, with the spin free and the atoms held. The structures, the band edges, any change in a larger supercell and any hydrogen-like estimate are taken from the first calculation, so those aren't checked.", "levels_above_valence_band": {"(+1/0)": {"VASP_eV": 1.13, "dft_eV": 1.12, "difference_as_percent_of_the_gap": -0.2}}, "formation_energy_from_the_elements_in_mid_gap": {"VASP_eV": 2.83, "dft_eV": 2.83, "difference_as_percent": 0.0}, "search_by_charge": {"+1": "It found no state more than 0.05 eV lower.", "0": "It found no state more than 0.05 eV lower."}}}, "HSE06": {"method": {"name": "HSE06 supercell at one k-point, with the atoms relaxed from where r²SCAN left them after a search in PBEsol, and corrected for its size, with r²SCAN's changes of energy in a larger supercell of 128 atoms at four k-points", "program": "Our DFT code, after the semilocal runs in VASP 6.6.1, with our own scripts for the search, the relaxations and the size correction", "known_error": "As it's run here, against 33 measured levels of 4d and 5d metals on a site (21 in Si or Ge), this method was 0.12 eV off on average, or 10% of the gap (32% at worst), and mostly too high, where guessing mid-gap is 26% off. Any that it didn't find in the gap (6) count as at its edge. That passed our mark. The tests of the method as it's run here weren't blind: the calculation, and our rules for which values count, were refined after results on those cases had been seen, though nothing was fitted to them."}, "values": {"host_band_gap_eV": 1.66, "stable_charges": [1, 0, -1], "transition_levels": [{"charges": "+1/0", "above_valence_band_eV": 0.96, "below_conduction_band_eV": 0.71}, {"charges": "0/-1", "above_valence_band_eV": 1.59, "below_conduction_band_eV": 0.08}], "capture_of_a_carrier": {"check_of_the_relaxation_energy": {"method": "r²SCAN in VASP, on its own structures, corrected for each cell's size", "in_the_first_supercell_at_one_k_point_eV": 0.21, "in_128_atoms_with_four_k_points_eV": 0.25}, "charge_before": 0, "captures": "hole", "zero_phonon_line_eV": 0.96, "relaxation_energy_eV": 0.22, "mean_phonon_energy_meV": 28, "huang_rhys_factor": 7.6, "classical_barrier_to_nonradiative_capture_eV": 0.64, "emission_peak_if_radiative_eV": 0.74, "emission_width_at_300_K_eV": 0.26}}}, "DD-RSH-CAM": {"method": {"name": "DD-RSH-CAM supercell at one k-point, with the atoms relaxed from where r²SCAN left them after a search in PBEsol, and corrected for its size, with r²SCAN's changes of energy in a larger supercell of 128 atoms at four k-points", "program": "Our DFT code, after the semilocal runs in VASP 6.6.1, with our own scripts for the search, the relaxations and the size correction", "known_error": "As it's run here, against 31 measured levels of 4d and 5d metals on a site (21 in Si or Ge), this method was 0.17 eV off on average, or 13% of the gap (32% at worst), and mostly too high, where guessing mid-gap is 25% off. Any that it didn't find in the gap (6) count as at its edge. That passed our mark. It gave no value for 2 more. The tests of the method as it's run here weren't blind: the calculation, and our rules for which values count, were refined after results on those cases had been seen, though nothing was fitted to them."}, "values": {"host_band_gap_eV": 1.78, "stable_charges": [1, 0, -1], "transition_levels": [{"charges": "+1/0", "above_valence_band_eV": 0.95, "below_conduction_band_eV": 0.84}, {"charges": "0/-1", "above_valence_band_eV": 1.61, "below_conduction_band_eV": 0.17}], "capture_of_a_carrier": {"check_of_the_relaxation_energy": {"method": "r²SCAN in VASP, on its own structures, corrected for each cell's size", "in_the_first_supercell_at_one_k_point_eV": 0.21, "in_128_atoms_with_four_k_points_eV": 0.25}, "charge_before": 0, "captures": "hole", "zero_phonon_line_eV": 0.95, "relaxation_energy_eV": 0.23, "mean_phonon_energy_meV": 28, "huang_rhys_factor": 8.3, "classical_barrier_to_nonradiative_capture_eV": 0.56, "emission_peak_if_radiative_eV": 0.72, "emission_width_at_300_K_eV": 0.27}}}}, "formation_energy_from_the_elements_in_mid_gap": {"about": "The guest comes from its element at 0 K, and any atom that it replaces returns to its own, so no compound limits their chemical potentials. The Fermi level is in the middle of HSE06's gap, and each method has its own lowest charge there. The elements have r²SCAN's structures and magnetic orders in each method, but for weak moments and moves worth under 0.05 eV, and any change that r²SCAN found in a larger supercell is added in each. Unless it's noted otherwise, the r²SCAN and rev-vdW-DF2 values are VASP's, shifted by our DFT code's difference from it on single points in r²SCAN. The HSE06 value comes from the same code and supercells as its levels, with no dispersion forces. The rev-vdW-DF2 value comes from single points in VASP on r²SCAN's structures and spins, at each charge within 0.5 eV of the lowest in r²SCAN. HSE06's and rev-vdW-DF2's formation energies haven't been checked against measurements. HSE06's value rests on elemental Mo, and a hybrid is poorly suited to a metal with partly filled d bands.", "r²SCAN": {"program": "VASP, shifted towards our DFT code", "charge": 1, "energy_eV": 2.83}, "HSE06": {"program": "our DFT code", "charge": 1, "energy_eV": 2.99, "by_charge_with_fermi_level_at_valence_band_top_eV": {"+1": 2.16, "0": 3.12, "−1": 4.71}}, "rev-vdW-DF2": {"program": "VASP, shifted towards our DFT code", "charge": 1, "energy_eV": 3.18}, "agreement": {"on_the_sign": "they agree", "spread_eV": 0.35, "spread_as_percent_of_the_mean_size": 12}}, "explaining_quantities": {"about": "These are for the first supercell, and the charges that came out stable, except those whose energy is only an estimate. Each functional relaxes from the last one's structure, and stops once it's predicted to gain under 8 meV more (16 in r²SCAN, after its first step), so distances may be a few hundredths of an Å off its own minimum, or still the last one's. One k-point can split bonds that should be equal, by as much as 6% for a soft centre in a narrow gap, and so a splitting of that size doesn't show a real distortion. A guest's move off its site may be false too. Orbitals are Kohn–Sham ones at the supercell's one k-point, which misses the band edges, and count from that functional's own valence-band top with no correction for the cell's charge, so they aren't transition levels. The nearest atoms needn't all be bonded.", "host_band_edges_on_r²SCAN's_structure_with_the_mean_potentials_aligned": {"r²SCAN": {"valence_band_top_eV": 0.0, "conduction_band_bottom_eV": 1.37}, "HSE06": {"valence_band_top_eV": -0.25, "conduction_band_bottom_eV": 1.4}}, "host_static_permittivity_in_r²SCAN_principal_values": [10.5, 10.5, 10.5], "r²SCAN": {"moments_and_shares": "within VASP's atomic spheres", "nearest_atoms_of_the_replaced_atom_Å": {"As": [2.46, 2.46, 2.46], "Sb": [2.59]}, "by_charge": {"+1": {"nearest_atoms_Å": {"As": [2.49, 2.49, 2.49], "Sb": [2.65]}, "guest_off_its_site_Å": 0.1, "largest_move_of_a_host_atom_Å": 0.08, "the_cell's_moment_μB": 2, "moment_on_the_guest_μB": 1.77, "highest_filled_orbital": {"eV": -0.2, "percent_on_the_guest": 31}, "lowest_empty_orbital": {"eV": 1.05, "percent_on_the_guest": 65}}, "0": {"nearest_atoms_Å": {"As": [2.51, 2.51, 2.54], "Sb": [2.68]}, "guest_off_its_site_Å": 0.2, "largest_move_of_a_host_atom_Å": 0.21, "the_cell's_moment_μB": 3, "moment_on_the_guest_μB": 2.32, "highest_filled_orbital": {"eV": 0.75, "percent_on_the_guest": 64}, "lowest_empty_orbital": {"eV": 1.49, "percent_on_the_guest": 64}}}}, "HSE06": {"moments_and_shares": "Hirshfeld's and Voronoi's, in our DFT code", "nearest_atoms_of_the_replaced_atom_Å": {"As": [2.46, 2.46, 2.46]}, "by_charge": {"+1": {"nearest_atoms_Å": {"As": [2.47, 2.47, 2.48], "Sb": [2.63]}, "guest_off_its_site_Å": 0.11, "largest_move_of_a_host_atom_Å": 0.06, "the_cell's_moment_μB": 2, "moment_on_the_guest_μB": 1.79, "highest_filled_orbital": {"eV": -0.27, "percent_on_the_guest": 6}, "lowest_empty_orbital": {"eV": 1.39, "percent_on_the_guest": 39}}, "0": {"nearest_atoms_Å": {"As": [2.5, 2.5, 2.52], "Sb": [2.66]}, "guest_off_its_site_Å": 0.22, "largest_move_of_a_host_atom_Å": 0.21, "the_cell's_moment_μB": 3, "moment_on_the_guest_μB": 2.4, "highest_filled_orbital": {"eV": 0.58, "percent_on_the_guest": 37}, "lowest_empty_orbital": {"eV": 1.82, "percent_on_the_guest": 24}}, "-1": {"nearest_atoms_Å": {"As": [2.53, 2.53, 2.55], "Sb": [2.67]}, "guest_off_its_site_Å": 0.21, "largest_move_of_a_host_atom_Å": 0.16, "the_cell's_moment_μB": 4, "moment_on_the_guest_μB": 2.96, "highest_filled_orbital": {"eV": 1.18, "percent_on_the_guest": 39}, "lowest_empty_orbital": {"eV": 1.89, "percent_on_the_guest": 19}}}}, "DD-RSH-CAM": {"moments_and_shares": "Hirshfeld's and Voronoi's, in our DFT code", "nearest_atoms_of_the_replaced_atom_Å": {"As": [2.46, 2.46, 2.46]}, "by_charge": {"+1": {"nearest_atoms_Å": {"As": [2.47, 2.47, 2.48], "Sb": [2.63]}, "guest_off_its_site_Å": 0.11, "largest_move_of_a_host_atom_Å": 0.07, "the_cell's_moment_μB": 2, "moment_on_the_guest_μB": 1.9, "highest_filled_orbital": {"eV": -0.3, "percent_on_the_guest": 3}, "lowest_empty_orbital": {"eV": 1.52, "percent_on_the_guest": 38}}, "0": {"nearest_atoms_Å": {"As": [2.5, 2.5, 2.53], "Sb": [2.67]}, "guest_off_its_site_Å": 0.23, "largest_move_of_a_host_atom_Å": 0.22, "the_cell's_moment_μB": 3, "moment_on_the_guest_μB": 2.51, "highest_filled_orbital": {"eV": 0.45, "percent_on_the_guest": 33}, "lowest_empty_orbital": {"eV": 1.95, "percent_on_the_guest": 22}}, "-1": {"nearest_atoms_Å": {"As": [2.54, 2.54, 2.56], "Sb": [2.68]}, "guest_off_its_site_Å": 0.23, "largest_move_of_a_host_atom_Å": 0.17, "the_cell's_moment_μB": 4, "moment_on_the_guest_μB": 3.06, "highest_filled_orbital": {"eV": 1.08, "percent_on_the_guest": 36}, "lowest_empty_orbital": {"eV": 2.02, "percent_on_the_guest": 18}}}}}, "structure": {"host": {"relaxed_in": "r²SCAN", "relaxed_by": "our DFT code", "cell": {"a": 11.485}, "sites": [["Al", "16e", 0.13, 0.13, 0.13], ["Al", "16e", 0.6246, 0.6246, 0.6246], ["Sb", "4a", 0, 0, 0], ["As", "4b", 0.5, 0.5, 0.5], ["As", "24g", 0.5005, 0.25, 0.25]], "starting_structure": "an ordered model of a disordered alloy, made by putting other elements into a structure from the Materials Project or the Crystallography Open Database and relaxing it with the learned potential PET-OMat"}, "defect_in_r²SCAN": {"supercell_vectors_Å": [[0.0, 11.485, 0.0], [-11.485, 0.0, 0.0], [0.0, 0.0, 11.485]], "the_16_nearest_atoms_from_the_guest_by_charge_Å": {"+1": [["As", 1.38, -1.59, 1.33], ["As", -1.59, 1.38, 1.33], ["As", 1.35, 1.35, -1.61], ["Sb", -1.5, -1.5, -1.58], ["Al", -0.01, 2.74, 2.69], ["Al", 2.74, -0.01, 2.69], ["Al", 2.73, 2.73, -0.08], ["Al", -0.12, -3.01, 2.77], ["Al", -3.01, -0.12, 2.77], ["Al", -3.0, 2.81, -0.18], ["Al", 2.81, -3.0, -0.18], ["Al", -0.13, 2.8, -3.04], ["Al", 2.8, -0.13, -3.04], ["Al", -3.02, -3.02, -0.06], ["Al", -3.03, 0.0, -3.09], ["Al", 0.0, -3.03, -3.09]], "0": [["As", 1.21, -1.71, 1.39], ["As", -1.71, 1.21, 1.39], ["As", 1.32, 1.32, -1.71], ["Sb", -1.58, -1.57, -1.5], ["Al", 2.63, 2.63, -0.08], ["Al", -0.15, 2.61, 2.71], ["Al", 2.61, -0.15, 2.71], ["Al", -0.21, 2.72, -3.03], ["Al", 2.72, -0.21, -3.03], ["Al", 2.67, -3.08, -0.11], ["Al", -3.08, 2.67, -0.11], ["Al", -0.22, -3.12, 2.82], ["Al", -3.11, -0.22, 2.82], ["Al", -0.12, -3.11, -3.03], ["Al", -3.11, -0.12, -3.03], ["Al", -3.1, -3.1, -0.03]]}}}, "notes": {"on all the methods": ["Charges from +3 to −3 were calculated, in a supercell of 64 atoms whose images lie 11.5 Å apart. There, at one mean-value k-point, away from Γ, VASP relaxed 88 defect structures with PBEsol, and then, with r²SCAN, the best at each charge that the defect held. A relaxation stops, often at its first step in the second functional, once it is predicted to gain under 4 meV more in the first or 8 meV in the second (16 after its first step), and that gain is counted. One that runs out of steps may have up to 50 meV left. The size correction (after Kumagai and Oba) uses a static permittivity of 10.5. Of the structures in PBEsol, 20 began from random distortions on the reported site, at charges of +2, +1, 0, −1 and −2. Where PBEsol left other forms near the best there, the lowest few were relaxed in r²SCAN too. Last, six in PBEsol began from the best structure of a nearby charge. That stage found no clearly lower state that is counted. Afterwards the best structure on the reported site was relaxed again in r²SCAN with another net moment: 4 μB at −1. Such starting structures were picked by the spins that a hybrid or a second code had found in a first pass, by close d orbitals, or by the next charge's new spin. That gave a lower state, in the first supercell by 0.19 eV at −1 (from 2 to 4 μB). Each of two sites of Al had its own search through the charges. The numbers here are for the site Al1, on which the defect costs least in r²SCAN, to within 0.05 eV, at a charge of 0.", "The levels on the other site are only for information, and are from r²SCAN's energies in the first supercell, counted from HSE06's valence-band top. On Al2 it costs 0.24 eV more in mid-gap, and has (+1/0) at 0.94 eV.", "Only the nearest neighbours are listed, so longer bonds may be left out.", "An element's sites are numbered in the order in which the structure lists them.", "Every value leaves out spin–orbit coupling, which in r²SCAN narrows the host's gap by 0.13 eV (9%).", "The host was relaxed with its symmetry kept. On a coarser k-mesh that both codes took, VASP's gap with the supercell's PAW files differs from our DFT code's in HSE06 by +0.020 eV (+1.2%), and in DD-RSH-CAM by +0.085 eV (+4.8%). The conduction-band bottom is set by our DFT code's gap, so depths below it from VASP's cells would change by as much against VASP's own.", "DD-RSH-CAM's share of exact exchange comes from the electronic permittivity in r²SCAN, and wasn't made self-consistent. Fitted to the screening in the random-phase approximation on r²SCAN's bands, its inverse range is 1.18 Å⁻¹.", "The search can still miss a lower structure. In 91 settled defects of a random sample, twelve further random starting structures at each charge that they held lowered the least energy at some Fermi level by over 0.1 eV in 11, in r²SCAN's first supercell. The median of those falls was 0.4 eV (17% of the gap), and the largest 1.9 eV. Counting unstable charges too, 27 of 424 states fell by over 0.1 eV. This record's values include no such further random structures.", "To scale any error here, 0.1 eV is 6% of this crystal's gap in HSE06. The tests and other runs of ours that the methods' notes cite mostly used earlier builds of the programs."], "on r²SCAN": ["Aligned by the mean electrostatic potential, HSE06's valence-band top lies 0.25 eV below r²SCAN's, and its conduction-band bottom 0.03 eV above r²SCAN's, whose gap is 1.37 eV with the supercell's settings. Unless it is said below, a deep level stays put while those edges move, so its depth changes by that edge's shift.", "With r²SCAN, VASP also relaxed the states that are stable or nearly so in a larger supercell, of 128 atoms whose images lie 16.2 Å apart, and corrected them likewise. That changed their energies by +0.04 eV at +1, +0.14 eV at 0 and +0.10 eV at −1. In that cell they and the perfect crystal were last relaxed with four k-points in place of one, which by itself changed their energies by up to 0.04 eV. The results include those changes, while the structures and the relaxation that follows a capture are the first cell's. Any other charge takes the change of the nearest one that was repeated. Counting from the valence-band top, the first cell alone gave (+1/0) at 1.03 eV.", "Where one more hole or electron leaves the structure and the other spins much as they were, the number of such carriers that are taken to move with their band edge grows by at most one, and beyond the stable charges it doesn't fall. ", "No negative state was found to be stable in the gap (though the crossing (0/−1) lies only 0.07 eV inside the conduction band).", "At a charge of +1, with two unpaired electrons and 87% of the atoms' spin on one Mo, it has 3 As at 2.49 Å and 1 Sb at 2.65 Å, where Al had 3 As at 2.46 Å and 1 Sb at 2.59 Å. At a charge of 0, with three unpaired electrons and 88% of the atoms' spin on one Mo, it has 3 As at 2.52 Å and 1 Sb at 2.68 Å, where Al had 3 As at 2.46 Å and 1 Sb at 2.59 Å.", "These energies put the crystal 20 meV per atom above its competing phases of other formulas, which is within the functional's error, so it is taken as level with them, which narrows the chemical potentials' range or fixes them.", "At a charge of 0 the defect can capture a hole from the valence-band top, which frees 1.13 eV. The atoms then move, by 2.7 amu^½ Å in mass-weighted distance, and give 0.21 eV to phonons, so the emission peaks at 0.91 eV. Of that relaxation, 0.03 eV is the correction for the cell's size, mostly for the ions' polarisation beyond it. The motion and its forces are only those within the cell. By the forces that set off that motion, the phonons' mean energy is 27 meV, and so the Huang–Rhys factor is 7.9. That makes the band 0.18 eV wide at half its height in the cold, and 0.26 eV at 300 K. The two states' parabolas cross 0.97 eV up, which is the classical barrier to capture without light. Any error in HSE06's gap passes into these energies. Stiff modes rule the phonons' mean energy, so the Huang–Rhys factor is a lower bound. This isn't the light of a transition within Mo's own d or f shells, which wasn't calculated. In our tests of an earlier version of this method in GaN, emission peaks were 0.15 to 0.9 eV too low, or 4 to 26% of its gap.", "Where Mo has a partly filled d or f shell, its levels are less sure, since r²SCAN misplaces such a shell.", "With the Fermi level at the valence-band top, the formation energy is 9.41 eV at a charge of −3. By these runs that charge is never stable, and in a larger cell the defect may not keep it.", "At a charge of +3 and +2, where it isn't stable, the last carriers may be the band's own, which only so small a cell holds near the defect.", "The chemical potentials rest on energies at 0 K in r²SCAN, by our DFT code, of the elements, the host and any competing phases, each relaxed within its symmetry and searched for lower magnetic states in small cells. Those phases were picked from lists of known and predicted crystals by earlier calculations and learned potentials' estimates, so one may have been missed. Unmeasured cells that seem to be only the host with a little of the guest weren't counted."], "on HSE06": ["Our DFT code then relaxed the perfect cell and ten of the defect's structures in HSE06, on the same lattice. The perfect cell's atoms moved by up to 0.01 Å, which gained 0.00 eV, and the defect's structures were given the same moves beforehand. The valence-band top and the gap of 1.66 eV are HSE06's by our DFT code for the crystal's own cell, whose atoms were relaxed likewise, but on a k-mesh and with its symmetry kept. That widened the gap by 0.01 eV.", "At each structure's end our DFT code searched for a lower electronic state, with the net spin free. The atoms were held in that search, so it can miss a state that is lower only once they have moved. For the states that count it found none more than 0.03 eV lower.", "With r²SCAN, VASP also relaxed the states that are stable or nearly so in a larger supercell, of 128 atoms whose images lie 16.2 Å apart, and corrected them likewise. That changed their energies by +0.04 eV at +1, +0.14 eV at 0 and +0.10 eV at −1. In that cell they and the perfect crystal were last relaxed with four k-points in place of one, which by itself changed their energies by up to 0.04 eV. HSE06 wasn't run in that cell, and its energies at those charges are given the same changes. Any other charge takes the change of the nearest one that was repeated.", "As the Fermi level rises through the gap, the defect's charge goes from +1 to 0, then −1. (+1/0) lies 0.96 eV above the valence-band top and 0.71 eV below the conduction-band bottom. (0/−1) lies 1.59 eV above the valence-band top and 0.08 eV below the conduction-band bottom.", "Counting from the valence-band top, the study from r²SCAN's energies, in HSE06's gap of 1.65 eV on r²SCAN's structure, has (+1/0) at 1.13 eV.", "The defect's own relaxation in HSE06 gained 0.03 eV at +3, 0.03 eV at +2, 0.02 eV at +1, 0.02 eV at 0, 0.01 eV at −1, 0.02 eV at −2 and 0.02 eV at −3.", "At a charge of 0 the defect can capture a hole from the valence-band top, which frees 0.96 eV. The atoms then move, by 2.9 amu^½ Å in mass-weighted distance, and give 0.22 eV to phonons, so the emission peaks at 0.74 eV. Of that relaxation, 0.03 eV is the correction for the cell's size, mostly for the ions' polarisation beyond it. The motion and its forces are only those within the cell. By the forces that set off that motion, the phonons' mean energy is 28 meV, and so the Huang–Rhys factor is 7.6. That makes the band 0.18 eV wide at half its height in the cold, and 0.26 eV at 300 K. The two states' parabolas cross 0.64 eV up, which is the classical barrier to capture without light. Any error in HSE06's gap passes into these energies. Stiff modes rule the phonons' mean energy, so the Huang–Rhys factor is a lower bound. This isn't the light of a transition within Mo's own d or f shells, which wasn't calculated. This hybrid's light, as it's calculated here, wasn't checked against measurement.", "Where Mo has a partly filled d or f shell, its levels are less sure, since its starting structures and spins come from semilocal functionals, and a hybrid too can misplace such a shell.", "The level (0/−1) lies so near the conduction-band bottom that the charge −1 may not be stable."], "on DD-RSH-CAM": ["Our DFT code then relaxed the perfect cell and ten of the defect's structures in DD-RSH-CAM, on the same lattice. The perfect cell's atoms moved by up to 0.01 Å, which gained 0.00 eV, and the defect's structures were given the same moves beforehand. The valence-band top and the gap of 1.78 eV are DD-RSH-CAM's by our DFT code for the crystal's own cell, whose atoms were relaxed likewise, but on a k-mesh and with its symmetry kept. That hardly changed the gap. DD-RSH-CAM's share of exact exchange falls from 100% at short range to 12% at long range, which is the inverse of the crystal's electronic permittivity, and is half way between at 0.4 Å.", "At each structure's end our DFT code searched for a lower electronic state, with the net spin free. The atoms were held in that search, so it can miss a state that is lower only once they have moved. At a charge of +3 it found a state 0.07 eV lower, with a net moment of 0.0 μB, which isn't counted, since a carrier is in a band or a wide orbital there, which gains too much by exchange with itself in so small a cell.", "With r²SCAN, VASP also relaxed the states that are stable or nearly so in a larger supercell, of 128 atoms whose images lie 16.2 Å apart, and corrected them likewise. That changed their energies by +0.04 eV at +1, +0.14 eV at 0 and +0.10 eV at −1. In that cell they and the perfect crystal were last relaxed with four k-points in place of one, which by itself changed their energies by up to 0.04 eV. DD-RSH-CAM wasn't run in that cell, and its energies at those charges are given the same changes. Any other charge takes the change of the nearest one that was repeated.", "As the Fermi level rises through the gap, the defect's charge goes from +1 to 0, then −1. (+1/0) lies 0.95 eV above the valence-band top and 0.84 eV below the conduction-band bottom. (0/−1) lies 1.61 eV above the valence-band top and 0.17 eV below the conduction-band bottom.", "Counting from the valence-band top, the study from r²SCAN's energies, in HSE06's gap of 1.7 eV, has (+1/0) at 1.13 eV. That puts (+1/0) 0.53 eV below HSE06's conduction-band bottom.", "In DD-RSH-CAM some of the charge is in a band at a charge of +2, so that state is left out.", "The defect's own relaxation in DD-RSH-CAM gained 0.04 eV at +3, 0.02 eV at +1, 0.02 eV at 0, 0.02 eV at −1, 0.03 eV at −2 and 0.02 eV at −3.", "At a charge of 0 the defect can capture a hole from the valence-band top, which frees 0.95 eV. The atoms then move, by 3.1 amu^½ Å in mass-weighted distance, and give 0.23 eV to phonons, so the emission peaks at 0.72 eV. Of that relaxation, 0.03 eV is the correction for the cell's size, mostly for the ions' polarisation beyond it. The motion and its forces are only those within the cell. By the forces that set off that motion, the phonons' mean energy is 28 meV, and so the Huang–Rhys factor is 8.3. That makes the band 0.19 eV wide at half its height in the cold, and 0.27 eV at 300 K. The two states' parabolas cross 0.56 eV up, which is the classical barrier to capture without light. Any error in DD-RSH-CAM's gap passes into these energies. Stiff modes rule the phonons' mean energy, so the Huang–Rhys factor is a lower bound. This isn't the light of a transition within Mo's own d or f shells, which wasn't calculated. This hybrid's light, as it's calculated here, wasn't checked against measurement.", "Where Mo has a partly filled d or f shell, its levels are less sure, since its starting structures and spins come from semilocal functionals, and a hybrid too can misplace such a shell."]}, "run_times": ["HSE06 single point, with a search for lower states, in our DFT code, 2 runs (64 atoms): 121 to 264 s each on 8 vCPUs (AMD EPYC, Intel Xeon).", "HSE06 relaxation, with a search for lower states, in our DFT code, 11 runs (64 atoms): 130 to 1,201 s each on 8 vCPUs (AMD EPYC, Intel Xeon).", "HSE06 band edges of the host in our DFT code (16 atoms): 17 s on 16 vCPUs (AMD EPYC).", "HSE06 relaxation of the host's own cell in our DFT code (16 atoms): 30 s on 8 vCPUs (AMD EPYC).", "HSE06 band edges of the host in our DFT code (16 atoms): 30 s on 8 vCPUs (AMD EPYC).", "DD-RSH-CAM single point, with a search for lower states, in our DFT code, 2 runs (64 atoms): 166 to 372 s each on 8 vCPUs (AMD EPYC, Intel Xeon).", "DD-RSH-CAM relaxation, with a search for lower states, in our DFT code, 11 runs (64 atoms): 114 to 1,806 s each on 8 vCPUs (AMD EPYC, Intel Xeon).", "DD-RSH-CAM band edges of the host in our DFT code (16 atoms): 21 s on 16 vCPUs (AMD EPYC).", "DD-RSH-CAM relaxation of the host's own cell in our DFT code (16 atoms): 45 s on 8 vCPUs (AMD EPYC).", "HSE06 single point of a reference in our DFT code, 2 runs (1 atoms): 11 s each on 8 vCPUs (AMD EPYC).", "r²SCAN single point, with a search for lower states, in our DFT code, 3 runs (64 atoms): 37 to 257 s each on 8 vCPUs (AMD EPYC, Intel Xeon).", "r²SCAN single point of a reference in our DFT code, 2 runs (1 atoms): 3 to 4 s each on 8 vCPUs (AMD EPYC)."]}